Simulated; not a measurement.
{"formula": "CeP5O14", "space_group": "Pmna", "property": "orbital make-up of the electronic states", "method": {"name": "r²SCAN+U (U = 1 eV on Ce), with Löwdin's projections of the states", "program": "dft", "known_error": "We haven't tested it with a U on an f shell, and without a U another choice of orbitals often changes a share by 10 to 60% of itself, and typically moves a centre by 0.1 eV, or by 0.3 for an early metal's d and 0.7 for a metal's p."}, "notes": ["The DFT code projects the states on free atoms' orbitals, made orthogonal by Löwdin's method, and our own script averages over energy, so counts and shares are approximate.", "A shell's centre is the mean energy of the middle 80% of its filled states, over all its element's atoms, and its marks are the means around their 10% and 90% points. Its count includes its share of the bonds, so a formally empty shell has one too.", "Energies are from the valence-band top, and states are counted down to −12 eV. A shell may have gaps between its marks, so its centre is a mean and needn't be a level. Weight in a distant band can pull a mark far out, and the centre too.", "The U lowers the filled states of the shell that it acts on and raises the empty ones, so these figures depend on its size.", "The shares of the highest filled and the lowest empty state are means over any states that are degenerate with them. Those within 0.3 eV can differ, since a flatter band nearby can outweigh that state.", "The rest of the states lies in shells that aren't named, such as most elements' outer s, or in no orbital, as between the atoms. Most metals' empty p shells aren't projected on, so their neighbours' counts and shares take in part of that weight.", "The d shell of Ce is wide enough to take in part of the neighbours' states, so its weight in the filled states can be too high.", "These states are calculated without spin–orbit coupling, which would split Ce 4f.", "The remaining notes are on the crystal's structure and ground state.", "In our tests on UO₂, CeO₂ and CeF₃, the gap in r²SCAN+U was about 1 to 3 eV too narrow (against the measured gaps in Chen and Kaltsoyannis, J. Phys. Chem. C 126, 11426, 2022; Lukens et al., Chemical Science, 2023; and Itoh et al., Journal of Luminescence, 2009).", "r²SCAN+U can choose the wrong magnetic order, or give one to a crystal that really has none."], "caution": "Some of these results are doubtful; see the notes after them.", "values": {"filled_shells": {"Ce 5d": {"electrons_per_atom": 1.0, "centre_eV": -6.41, "lower_mark_eV": -8.4, "upper_mark_eV": -4.1}, "Ce 4f": {"electrons_per_atom": 1.1, "centre_eV": -0.2, "lower_mark_eV": -3.6, "upper_mark_eV": 0.0}, "P 3p": {"electrons_per_atom": 0.9, "centre_eV": -7.91, "lower_mark_eV": -11.4, "upper_mark_eV": -4.4}, "O 2p": {"electrons_per_atom": 4.7, "centre_eV": -5.61, "lower_mark_eV": -8.9, "upper_mark_eV": -3.4}}, "shares_within_0.3_eV_of_the_valence_band_top_percent": {"Ce 4f": 98, "O 2p": 1, "the rest": 1}, "shares_within_0.3_eV_of_the_conduction_band_bottom_percent": {"Ce 4f": 98, "O 2p": 1, "Ce 5d": 1, "the rest": 1}, "shares_of_the_highest_filled_state_percent": {"Ce 4f": 98, "O 2p": 1, "the rest": 1}, "shares_of_the_lowest_empty_state_percent": {"Ce 4f": 98, "O 2p": 1, "Ce 5d": 1, "the rest": 1}, "other_spins_edge_below_the_valence_band_top_eV": 2.91, "other_spins_edge_above_the_conduction_band_bottom_eV": 0.87, "top_and_bottom_have_opposite_spins": false}, "structure": {"cell": {"a": 13.159, "b": 8.844, "c": 9.129}, "sites": [["Ce", "4h", 0, 0.2243, 0.1874], ["P", "4e", 0.2058, 0, 0], ["P", "4f", 0.1763, 0.5, 0], ["P", "4h", 0, 0.1868, 0.753], ["P", "8i", 0.1635, 0.2643, 0.5506], ["O", "4h", 0, 0.034, 0.6869], ["O", "4h", 0, 0.2115, 0.9129], ["O", "8i", 0.0937, 0.2859, 0.688], ["O", "8i", 0.1127, 0.2753, 0.4084], ["O", "8i", 0.1216, 0.4188, 0.1172], ["O", "8i", 0.1523, 0.0863, 0.1148], ["O", "8i", 0.2161, 0.1096, 0.5855], ["O", "8i", 0.2454, 0.3878, 0.5829]], "relaxed_in": "r²SCAN+U (U = 1 eV on Ce)", "starting_structure": "a measured one from the Crystallography Open Database"}, "ground_state": {"method": "r²SCAN+U", "program": "dft", "energy_above_hull_meV_per_atom": 0, "magnetic_order": "ferromagnetic", "kind_of_order_is_decided_in_this_method": false}, "notes_on_the_results": {"notes": ["What a shell has below the lowest energy that is counted, as in the 2s bands of N, O and F, is left out, so its count can be short. That limit may run through a band here, so the marks and centres of P 3p may depend on it.", "The remaining notes are on the crystal's structure and ground state.", "The magnetic order is undecided, since the lowest states are too close to rank with confidence.", "The electrons with a U may settle in several states, and this is the lowest that a search found in this cell."]}, "run_times": {"this_property": ["r²SCAN+U single point with density of states (80 atoms, 3×3×3 k-mesh, 210-point k-mesh for the density of states, spin-polarised): 8.8 min on 16 vCPUs (AMD EPYC)."]}}